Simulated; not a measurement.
{"property": "adsorption energy", "adsorbate": "SF6", "adsorbate_name": "sulfur hexafluoride", "adsorbate_formula": "F6S", "surface": "bare Cu(100)", "series": ["Adsorption of fluorinating gases on bare Cu(100), changing the gas"], "definition": "The energy of the slab with one adsorbate, less those of the relaxed clean slab and the free adsorbate, so that a negative one means binding. It has no zero-point, thermal or spin–orbit term.", "method": "Plane-wave PAW DFT, with a dipole correction and Gaussian smearing of 0.2 eV, extrapolated to none. r²SCAN+rVV10 relaxed the slabs at a cutoff of 570 eV with a shifted 2×2 mesh, and their energies are single points with a shifted 4×4 mesh. rev-vdW-DF2 and vdW-DF2 each relaxed the lowest structure and its references again, with no search of its own (so a looser form may be lower in it) and with the slab scaled to its own lattice, at 510 eV (570 for vdW-DF2). The free adsorbate is in a box, at Γ with 0.01 eV of smearing. The DFT code's cutoffs are the middle of a smooth edge, and its single points have its search for lower electronic states. The slab's runs have no spin.", "slab": "The slab was cut from the bulk crystal, with 4 atomic layers. The lowest 2 are held at the bulk's places. Its cell has 64 Cu, and one adsorbate on one side, which is 0.99 per nm².", "search": "The learned potential PET-MAD with D3 and another learned potential proposed poses from 240 starts and 48 further moves. DFT took a few steps in 11 trials, and went on to relax 5. The search was for the whole molecule, and didn't look for its reactions, whose products may lie much lower. Starts were put in contact, so a barrier may lie between the gas and a structure here.", "known_errors": "Against 16 measured energies of NH₃ and small organic molecules on Cu, Ag, Au and Pt, r²SCAN+rVV10 failed our check. It missed them by 0.22 eV on average (31% of their mean), always binding too strongly, and changes between like cases by 0.22 eV (42%). The other methods' errors in the energies were 11% in rev-vdW-DF2, 34% in vdW-DF2 and 55% in RPBE (4 cases). None of those adsorbates had F. Against the RPA on its own structures, on Cu, Ru, Mo and TiN, r²SCAN+rVV10 bound molecules more strongly by 0.42 eV on average (44%, in 38 cases), and atoms and radicals by 0.45 eV (12%, in 17). rev-vdW-DF2 did so by 21% and 13%. In 70 random cases, two searches that were at least as thorough as this one differed by over 0.05 eV in five (by up to 1.2 eV, or about 50%), and in a sixth only one of them found a minimum with the molecule whole. So a lower structure is missed in a few per cent or more. In 25 cases, 1.3 to 2 times the area moved the energy by 0.02 eV on average (1%), and 0.19 at most. On ten metallic faces two more held layers moved CO's and O's energies by 0.06 eV on average (2%), and by 0.13 at most.", "adsorption_energy_eV": {"r²SCAN+rVV10": -0.27, "rev-vdW-DF2": -0.18, "vdW-DF2": null}, "why_null": {"vdW-DF2": "It didn't keep this form in that functional. It is split into F3S (with no bond to the surface) and 3 × F (bonded to the surface's Cu). Within the adsorbate 3 S–F bonds opened."}, "agreement": "The 2 functionals agree on the sign. They span 0.09 eV, or 33% of r²SCAN+rVV10's value.", "lower_product_from_another_start": {"about": "So in r²SCAN+rVV10 the whole adsorbate is at best metastable. The barrier to this wasn't calculated and may be high, and other products may lie lower.", "binding": "It is split into F3S (with no bond to the surface) and 3 × F (bonded to the surface's Cu). Within the adsorbate 3 S–F bonds opened.", "energy_from_the_same_zero_eV": {"r²SCAN+rVV10": -2.66, "rev-vdW-DF2": -2.56, "vdW-DF2": -3.66}}, "in_r²SCAN+rVV10": {"geometry": {"about": "A bond here is a distance within 0.4 Å of the sum of two covalent radii, or 0.3 Å with H.", "binding": "No atom of it is within bonding distance of the surface, and it has no ordinary hydrogen bond.", "pair_that_comes_nearest_to_a_bond_ang": {"adsorbate F to surface Cu": 2.99}, "height_of_its_lowest_F_over_the_outermost_Cu_ang": 2.98, "its_most_changed_bonds_free_and_adsorbed_ang": {"S–F": [[1.574, 1.581], [1.574, 1.581], [1.574, 1.579], [1.574, 1.572]]}, "largest_move_in_the_slab_but_for_H_ang": {"Cu": 0.01}, "shortest_distance_to_its_periodic_images_ang": 7.67}, "parts_of_the_energy_eV": {"straining_the_slab": 0.0, "straining_the_adsorbate": 0.0, "joining_the_two_in_those_shapes": -0.27}, "rVV10's_term_within_the_whole_eV": -0.21, "bader_charges_e": {"net_on_the_adsorbate's_atoms": -0.06}, "dipole_of_the_free_adsorbate_debye": 0.0, "work_function_clean_and_covered_eV": [4.66, 4.51], "d_band_centre_of_the_clean_site_from_the_fermi_level_eV": {"Cu": -2.5}, "structure": {"about": "In Å, from the slab's nearest atom, with z along the outward normal.", "cell_ang": [[10.07, 0.0, 0.0], [0.0, 10.07, 0.0], [0.0, 0.0, 26.0]], "adsorbate": ["S 1.19 -0.86 3.93", "F 1.17 -2.16 3.03", "F 0.11 -0.20 2.98", "F 2.34 -0.26 3.02", "F 0.05 -1.45 4.82", "F 2.27 -1.51 4.86", "F 1.21 0.44 4.81"], "nearest_atoms_of_the_slab": ["Cu 0.00 0.00 0.00", "Cu 2.52 0.00 0.00", "Cu 0.00 -2.52 0.00", "Cu 2.52 -2.52 0.00", "Cu -2.51 0.00 0.01", "Cu 0.00 2.52 0.01", "Cu 5.04 0.00 0.01", "Cu 2.52 2.52 0.01", "Cu 0.00 -5.04 0.01", "Cu 2.52 -5.04 0.01"]}}, "as_the_other_functionals_relaxed_it": {"rev-vdW-DF2": {"lattice_longer_by_percent": 1.3, "distance_from_its_F_to_Cu_ang": 3.13}}, "orbital_levels_from_the_vacuum_eV": {"about": "An empty level within 1.2 eV of the vacuum is left out.", "r²SCAN+rVV10": {"free_adsorbate": {"highest_filled": -10.69, "lowest_empty": -2.46}}}, "runs_below": "They are those on the slab with its adsorbate, and any that ran out of memory. The references' had like inputs, and are left out with their warnings. The first steps were stopped after six on purpose, which the DFT code can call a failure.", "run_times": ["relaxations with a learned potential, and not DFT (71 atoms): 20 s on one shared H100.", "search for poses with the learned potential PET-MAD-S 1.6.0 and D3 (71 atoms): 736 s on 16 vCPUs (Intel Xeon).", "r²SCAN+rVV10 first steps from several poses in the DFT code, 4 runs (71 atoms): 297 to 1,734 s each on 8 vCPUs (AMD EPYC, Intel Xeon).", "r²SCAN+rVV10 relaxation, 5 runs (71 atoms): 93 to 693 s each on 8 vCPUs (AMD EPYC, Intel Xeon).", "r²SCAN+rVV10 single point, 3 runs (71 atoms): 173 to 304 s each on 16 vCPUs (AMD EPYC).", "rev-vdW-DF2 relaxation, 2 runs (71 atoms): 397 to 398 s each on 8 vCPUs (AMD EPYC, Intel Xeon).", "rev-vdW-DF2 single point, 2 runs (71 atoms): 63 to 84 s each on 16 vCPUs (AMD EPYC).", "vdW-DF2 relaxation, 2 runs (71 atoms): 242 to 1,046 s each on 8 vCPUs (Intel Xeon).", "vdW-DF2 single point, 2 runs (71 atoms): 101 to 148 s each on 16 vCPUs (AMD EPYC, Intel Xeon)."]}